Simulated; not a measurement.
{"formula": "BaTi8O16", "space_group": "I-4", "property": "surface energy and band edges", "of": {"face": "(1 1 0)", "terminations": ["Ba, with 2 O at 0.38 Å beneath it as cut", "2 O, with Ti3O3 at 1.18 Å beneath it as cut"]}, "method": {"name": "r²SCAN+U (U = 1.4 eV on Ti) on a slab", "program": "dft"}, "notes": ["The cut breaks 9.9 Ba–O (2.96 to 3.34 Å) and 6.6 Ti–O (1.88 to 1.91 Å) bonds per nm², for the two new faces together.", "The slab's two sides differ, so its energy and stress are their means, and any pair of numbers is in the order of the terminations.", "In the slab, the orbitals that have a U started from the crystal's own filling. The free atoms were slightly shaken. The outer ions' other fillings weren't searched, and one may lie lower.", "The slab is bare and stoichiometric. A learned potential (PET-OMat) chose its cut and starting positions, from which r²SCAN+U relaxed it, with its middle held.", "The remaining notes are on the crystal's structure and ground state.", "r²SCAN+U can choose the wrong magnetic order, or give one to a crystal that really has none.", "A U can give moments to a compound with one d electron that really has none, as it does the metal SrVO₃, and VO₂, whose ions really pair.", "With a U, an order of the d orbitals can distort a crystal far more than it really does."], "caution": "Some of these results are doubtful; see the notes after them.", "structure": {"cell": {"a": 14.339, "c": 5.965}, "sites": [["Ba", "2a", 0, 0, 0], ["Ba", "2c", 0, 0.5, 0.25], ["Ti", "8g", 0.0876, 0.2332, 0.5001], ["Ti", "8g", 0.0906, 0.7361, 0.7551], ["Ti", "8g", 0.0943, 0.2457, 0.0023], ["Ti", "8g", 0.095, 0.7448, 0.2469], ["O", "8g", 0.0207, 0.6773, 0.9963], ["O", "8g", 0.0229, 0.1778, 0.2453], ["O", "8g", 0.0231, 0.6806, 0.5049], ["O", "8g", 0.0249, 0.1781, 0.7543], ["O", "8g", 0.143, 0.313, 0.2532], ["O", "8g", 0.1453, 0.8182, 0.9866], ["O", "8g", 0.1483, 0.3084, 0.7457], ["O", "8g", 0.1492, 0.812, 0.5129]], "relaxed_in": "r²SCAN+U (U = 1.4 eV on Ti)", "starting_structure": "a calculated one from the Alexandria database", "slab": {"atoms": 200, "thickness_A": 20.3, "surface_cell": {"a": 10.57, "b": 11.93, "gamma": 106.4}}}, "values": {"mean_surface_energy_J_per_m2": null, "ionisation_energy_eV": null, "electron_affinity_eV": null}, "ground_state": {"method": "r²SCAN+U", "program": "dft", "energy_above_hull_meV_per_atom": 4, "magnetic_order": "antiferromagnetic", "kind_of_order_is_decided_in_this_method": false}, "notes_on_the_results": {"notes": ["Those differ slightly, which adds to the error of any difference between the runs, and can by itself fail a check.", "The slab, or the cell that it's set against, may not have kept the crystal's state of spins and orbitals. So its figures are unreliable, and none is given as a value.", "The remaining notes are on the crystal's structure and ground state.", "The crystal's relaxation began in space group I4_1/a with 50 atoms in the primitive cell, and didn't keep that symmetry.", "Against the structure on which the magnetic orders were first compared, the lowest one's relaxation shifts atoms by up to 0.07 Å."], "on_the_method": {"known_error": "None applies, since it gives no value."}}, "run_times": {"this_property": ["The learned potential PET-OMat, first guess at the structure, which DFT may not use (100 atoms): 13 s on 4 vCPUs (AMD EPYC).", "The learned potential PET-OMat, screening and relaxations of candidate slabs, 5 runs: from 14 s (at most 96 atoms) to 18 min (at most 200 atoms, 8 faces) on 16 vCPUs, summing to 34 min.", "r²SCAN+U single point, 3 runs (spin-polarised): from 18 min (100 atoms, 210 k-points) to 6.1 h (300 atoms, 30 k-points, cell with vacuum) on 32 vCPUs (Intel Xeon), summing to 8.8 h.", "r²SCAN+U single point, 5 runs (spin-polarised): from 3.4 min (100 atoms, 36 k-points) to 17 min (200 atoms, 6 k-points, cell with vacuum) on 16 vCPUs, summing to 41 min.", "r²SCAN+U relaxation in a fixed cell, 2 runs (200 atoms, spin-polarised, cell with vacuum): 45 min (6 k-points, 9 steps) and 47 min (4 k-points, 12 steps) on 32 vCPUs (Intel Xeon).", "r²SCAN+U relaxation in a fixed cell, 2 runs (100 atoms, spin-polarised): 8.4 min (36 k-points, 7 steps) and 32 min (30 k-points, 8 steps) on 16 vCPUs.", "r²SCAN+U single point, out of memory, 4 runs (spin-polarised, cell with vacuum): from 28 s (200 atoms, 36 k-points) to 95 s (300 atoms, 9 k-points) on 32 vCPUs, summing to 3.7 min.", "r²SCAN+U single point (200 atoms, 9 k-points, spin-polarised, cell with vacuum): 76 min on 32 vCPUs (Intel Xeon).", "r²SCAN+U single point, with its SCF unconverged, 2 runs (200 atoms, 9 k-points, spin-polarised, cell with vacuum): 2.8 to 4.9 h each on 32 vCPUs (Intel Xeon).", "r²SCAN+U single point with band energies, 2 runs (100 atoms, bands at 1 k-point, spin-polarised): 83 s (6 k-points) and 3.5 min (18 k-points) on 16 vCPUs (Intel Xeon).", "HSE06 single point with band energies (100 atoms, 6 k-points, bands at 3 k-points, spin-polarised): 8.9 min on 32 vCPUs (AMD EPYC).", "Together these used 657 vCPU-hours.", "These runs were for 6 cuts of its faces together."]}}